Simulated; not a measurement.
{"title": "The residual resistivity of IrAl (CsCl type) with a long-range order of 0.91", "composition, at.%": {"Ir": 50.0, "Al": 50.0}, "the perfect crystal": "IrAl (CsCl type), Pm-3m (221)", "series": ["The residual resistivity of IrAl (CsCl type) as it loses its order", "The residual resistivity of aluminides with a long-range order of about 0.9"], "method": "The Kubo–Greenwood formula, summed by our own script on the levels and velocities of plane-wave PAW DFT in VASP 6.6.1, in r²SCAN, PBEsol and LDA, all on structures that PBEsol relaxed at 400 eV on 2×2×2 k-points. Each method has one self-consistent run on each cell, on 8 other inequivalent k-points, at 400 eV, with a Gaussian smearing of 0.1 eV and the PBE PAW datasets Al and Ir. The runs have no spin, and no moments were tried. A periodic cell conducts perfectly by itself, so each one's conductivity, as a mean over directions, was summed with an added scattering rate η of 0.1 to 0.5 eV (a Lorentzian's half width), and fitted to 1/(ρ + aη) + cη. The result is the cells' mean ρ, and the extrapolation is our own. The atoms are at rest, so it leaves out phonons, as well as grain boundaries, surfaces, spin–orbit coupling and localisation beyond the cell.", "structures found by": "Three supercells of different shapes each had 106 Ir and 106 Al sites. In each, 5 random atoms of each element swapped places. The long-range order is 1 less the shares of each element's sites that hold the other, so that 0 is random. Each cell was shaken and relaxed on the learned potential PET-MAD, and PBEsol then relaxed its atoms and its cell. The disorder is frozen in, and wasn't annealed. We didn't calculate whether the crystal would hold so much, or would hold it in this form, so a real film may instead have other defects, clusters or a second phase.", "our tests": "We compared about 680 of our results with about 3 defects for each 100 sites, in PBEsol, with the dilute limit by another method and program, which they needn't match exactly. In hosts with ample carriers, about 530 defects with no spin gave a median of 0.99 times that limit, with four fifths between 0.78 and 1.22 times, and all between 0.3 and 2.5. Another 70 weak scatterers, whose limit is under 5 µΩ·cm, gave 0.8 to 2.3 times, and 34 that were run with spin 0.2 to 1.9. In semimetals and other hosts with few carriers, 46 gave 0.1 to 3.3 times. That leaves out the cases that we call unresolved and ten whose guests lay in another place, and no larger amount was compared. The functionals share these errors, so their spread is no bound on them.", "lab check": "This method narrowly passed its lab check on crystals. r²SCAN (or PBEsol, for three with moments) was off by a factor of 1.32 on average, where our limit for passing is 1.35, against the measured residual resistivities of 21 crystals with 2 to 26% of vacancies or solutes. It gave 0.6 to 1.3 times the measured value, but 3.5 times for one nitride whose perfect crystal is unstable. It put in the right order all ten pairs that differ only in amount, and whose measured values differ by over 20%. None had interstitials or exchanged atoms, and none was of NiAl, TiN, Ru, Mo, Rh or Ir.", "doubts": ["Spin–orbit coupling, which these values lack, raised the resistivity of a lone defect of their sort by 46% in our other runs.", "Some of these results are doubtful; see the notes after them."], "results": {"r²SCAN": {"the residual resistivity, in µΩ·cm": 191, "the same from each cell alone, µΩ·cm": [264, 142, 167], "the same from η of 0.2 to 0.6 eV, µΩ·cm": 194, "the same for the perfect crystal, which should give zero, µΩ·cm": 1.2, "states at the Fermi level, per eV and atom": 0.24, "the perfect crystal's states there": 0.18, "energy over the perfect crystal, eV per atom": 0.123}, "PBEsol": {"the residual resistivity, in µΩ·cm": 175, "the same from each cell alone, µΩ·cm": [234, 137, 153], "the same from η of 0.2 to 0.6 eV, µΩ·cm": 178, "the same for the perfect crystal, which should give zero, µΩ·cm": 2.0, "states at the Fermi level, per eV and atom": 0.26, "the perfect crystal's states there": 0.19, "energy over the perfect crystal, eV per atom": 0.114}, "LDA": {"the residual resistivity, in µΩ·cm": 170, "the same from each cell alone, µΩ·cm": [225, 134, 149], "the same from η of 0.2 to 0.6 eV, µΩ·cm": 173, "the same for the perfect crystal, which should give zero, µΩ·cm": 2.2, "states at the Fermi level, per eV and atom": 0.27, "the perfect crystal's states there": 0.19, "energy over the perfect crystal, eV per atom": 0.116}}, "the methods' range, as % of their mean": 12, "the relaxed cells, in PBEsol": {"density, g/cm³": 13.4, "the perfect crystal's density, g/cm³": 13.6, "swelling over the perfect crystal with as many sites, % by volume (unsure by 0.5 points or more)": 1.3, "the largest principal strain of any cell against the perfect crystal, at equal volumes, % (unsure by up to 2 points)": 3.8, "rms move of the atoms from their sites, Å": 0.14, "shortest and typical distance from an atom of the first element to the nearest of the second, Å": {"Al–Al": [2.49, 2.89], "Al–Ir": [2.33, 2.54], "Ir–Ir": [2.6, 2.93]}}, "the first cell": {"vectors, Å": [[0.01, -12.086, 5.969], [3.015, -6.043, -11.933], [15.014, 3.005, 2.976]], "atoms, Å": [["Al", 4.5, -10.56, -7.48], ["Al", 4.53, -16.6, -4.47], ["Al", 4.53, -13.59, -4.47], ["Al", 4.52, -13.59, -1.47], ["Al", 4.51, -10.58, -4.48], ["Al", 4.54, -10.62, -1.51], ["Al", 4.55, -10.62, 1.52], ["Al", 4.49, -10.53, 4.46], ["Al", 4.51, -7.62, -7.5], ["Al", 4.48, -7.61, -4.46], ["Al", 4.55, -7.52, -1.52], ["Al", 3.02, -9.05, 0.0], ["Al", 4.54, -7.5, 1.51], ["Al", 4.49, -7.54, 4.48], ["Al", 4.53, -4.48, -7.48], ["Al", 4.53, -4.46, -4.44], ["Al", 4.43, -4.63, -1.57], ["Al", 4.48, -4.57, 1.55], ["Al", 7.51, -10.59, -7.44], ["Al", 4.54, -13.61, 1.5], ["Al", 4.51, -1.41, -1.5], ["Al", 4.62, -1.49, 1.47], ["Al", 7.51, -16.59, -4.46], ["Al", 7.52, -13.57, -4.48], ["Al", 7.52, -13.58, -1.47], ["Al", 7.52, -10.58, -4.47], ["Al", 7.51, -10.59, -1.48], ["Al", 7.5, -10.58, 1.49], ["Al", 7.47, -10.49, 4.46], ["Al", 7.56, -7.59, -7.48], ["Al", 7.54, -7.62, -4.45], ["Al", 7.48, -7.6, -1.48], ["Al", 7.49, -7.58, 1.49], ["Al", 7.5, -7.54, 4.49], ["Al", 10.53, -13.57, -4.48], ["Al", 7.55, -4.5, -7.49], ["Al", 6.04, -6.05, -5.96], ["Al", 7.54, -4.48, -4.44], ["Al", 7.59, -4.65, -1.55], ["Al", 7.53, -4.48, 1.53], ["Al", 10.55, -10.55, -7.44], ["Al", 7.53, -13.61, 1.54], ["Al", 7.67, -1.52, -1.38], ["Al", 5.92, -3.18, -0.15], ["Al", 10.54, -7.57, -7.52], ["Al", 10.5, -16.56, -4.42], ["Al", 10.52, -13.59, -1.48], ["Al", 10.54, -10.57, -4.48], ["Al", 10.53, -10.59, -1.48], ["Al", 10.52, -10.54, 1.5], ["Al", 10.51, -10.59, 4.49], ["Al", 10.5, -7.59, -4.49], ["Al", 10.53, -7.59, -1.41], ["Al", 10.52, -7.55, 4.41], ["Al", 13.52, -13.59, -4.49], ["Al", 10.48, -4.54, -7.47], ["Al", 10.47, -4.55, -4.47], ["Al", 10.57, -4.67, -1.53], ["Al", 10.56, -4.7, 1.51], ["Al", 10.51, -4.52, 4.44], ["Al", 10.49, -1.51, -4.42], ["Al", 10.39, -1.52, 1.34], ["Al", 10.48, 1.49, 1.46], ["Al", 13.55, -13.63, -1.46], ["Al", 13.51, -10.61, -4.47], ["Al", 13.51, -10.59, -1.5], ["Al", 13.53, -10.61, 1.5], ["Al", 13.58, -10.59, 4.46], ["Al", 13.53, -7.57, -4.57], ["Al", 13.57, -7.57, -1.53], ["Al", 13.54, -7.59, 1.5], ["Al", 13.55, -7.58, 4.49], ["Al", 13.51, -7.58, 7.55], ["Al", 13.44, -4.66, -7.52], ["Al", 13.38, -4.51, -4.42], ["Al", 13.56, -4.57, -1.54], ["Al", 13.56, -4.54, 1.51], ["Al", 13.53, -4.55, 4.45], ["Al", 16.54, -10.63, -4.46], ["Al", 13.49, -1.53, -4.48], ["Al", 13.47, -1.52, -1.49], ["Al", 13.44, -1.62, 1.35], ["Al", 13.37, -1.59, 4.52], ["Al", 13.51, 1.6, 1.45], ["Al", 16.55, -4.35, -7.52], ["Al", 16.52, -10.62, -1.5], ["Al", 16.54, -10.6, 1.49], ["Al", 1.52, -13.61, 1.49], ["Al", 16.56, -7.65, -4.46], ["Al", 16.53, -7.57, -1.51], ["Al", 1.49, -10.61, -1.51], ["Al", 1.49, -10.6, 1.51], ["Al", 1.54, -10.55, 4.48], ["Al", 15.18, -5.85, -5.83], ["Al", 16.66, -4.41, -4.4], ["Al", 16.53, -4.56, -1.53], ["Al", 1.47, -7.51, -1.51], ["Al", 1.46, -7.52, 1.51], ["Al", 4.51, -13.61, -7.45], ["Al", 16.51, -1.55, -4.6], ["Al", 1.51, -4.52, -4.49], ["Al", 1.55, -4.53, -1.5], ["Al", 1.53, -4.52, 1.5], ["Al", 1.55, -1.52, -1.48], ["Al", 14.87, -0.08, 2.95], ["Al", 4.59, -7.57, -10.45], ["Ir", 0.01, -6.05, 2.99], ["Ir", 0.11, -0.03, -0.02], ["Ir", 3.05, -15.09, -5.96], ["Ir", 3.06, -15.06, -2.98], ["Ir", 3.03, -12.09, -5.96], ["Ir", 3.02, -12.08, -2.99], ["Ir", 3.02, -12.05, 0.0], ["Ir", 3.02, -12.08, 2.97], ["Ir", 2.9, -9.07, -9.03], ["Ir", 3.01, -9.08, -5.97], ["Ir", 3.02, -9.08, -2.91], ["Ir", 3.01, -9.05, 2.91], ["Ir", 3.17, -6.05, -8.93], ["Ir", 3.12, -6.01, -5.94], ["Ir", 3.0, -6.06, -3.02], ["Ir", 2.99, -6.09, 0.0], ["Ir", 2.99, -6.05, 3.0], ["Ir", 3.01, -3.03, -5.96], ["Ir", 3.03, -3.0, -2.97], ["Ir", 3.12, -3.02, 0.0], ["Ir", 3.03, 0.02, 0.0], ["Ir", 6.03, -15.08, -5.96], ["Ir", 6.04, -15.08, -2.98], ["Ir", 6.01, -12.08, -5.97], ["Ir", 6.03, -12.09, -2.99], ["Ir", 6.02, -12.1, 0.01], ["Ir", 6.03, -12.09, 3.0], ["Ir", 6.02, -9.07, -8.96], ["Ir", 6.0, -9.05, -5.97], ["Ir", 6.01, -9.09, -2.98], ["Ir", 5.92, -9.08, 0.0], ["Ir", 5.98, -9.05, 2.97], ["Ir", 5.98, -8.98, 5.97], ["Ir", 6.06, -6.05, -8.89], ["Ir", 6.01, -6.07, -3.06], ["Ir", 5.98, -5.96, 0.0], ["Ir", 6.0, -6.04, 3.01], ["Ir", 6.02, -3.04, -5.96], ["Ir", 6.02, -3.01, -2.85], ["Ir", 7.31, -1.78, 1.13], ["Ir", 5.99, -3.08, 3.08], ["Ir", 5.97, 0.2, -0.01], ["Ir", 9.01, -15.06, -2.98], ["Ir", 9.02, -12.06, -5.96], ["Ir", 9.02, -12.08, -2.98], ["Ir", 9.02, -12.1, 0.01], ["Ir", 9.0, -12.04, 2.98], ["Ir", 9.01, -9.09, -5.94], ["Ir", 9.02, -9.1, -2.96], ["Ir", 8.97, -9.12, 0.0], ["Ir", 10.54, -7.55, 1.49], ["Ir", 8.96, -9.07, 2.98], ["Ir", 9.01, -8.98, 5.96], ["Ir", 9.02, -6.03, -8.96], ["Ir", 8.89, -6.05, -5.95], ["Ir", 9.02, -6.13, -3.0], ["Ir", 8.91, -6.17, 0.0], ["Ir", 8.95, -6.05, 3.01], ["Ir", 9.0, -3.0, -5.97], ["Ir", 9.03, -3.09, -2.97], ["Ir", 10.43, -1.47, -1.29], ["Ir", 9.17, -3.36, -0.02], ["Ir", 9.04, -3.01, 2.97], ["Ir", 13.83, -7.23, -7.18], ["Ir", 8.86, 0.24, 0.01], ["Ir", 12.0, -15.09, -2.98], ["Ir", 12.03, -12.07, -5.97], ["Ir", 12.01, -12.09, -2.98], ["Ir", 12.0, -12.11, 0.0], ["Ir", 12.02, -12.08, 2.98], ["Ir", 12.03, -9.06, -5.99], ["Ir", 12.03, -9.07, -2.99], ["Ir", 12.08, -9.11, -0.02], ["Ir", 12.08, -9.1, 3.0], ["Ir", 12.02, -9.03, 5.96], ["Ir", 11.99, -6.08, -8.99], ["Ir", 11.83, -6.04, -5.95], ["Ir", 12.03, -6.11, -3.0], ["Ir", 12.16, -6.11, -0.02], ["Ir", 12.11, -6.06, 3.01], ["Ir", 12.03, -6.1, 5.97], ["Ir", 11.96, -3.03, -5.98], ["Ir", 11.97, -3.03, -2.96], ["Ir", 12.06, -3.2, -0.06], ["Ir", 11.98, -3.03, 2.94], ["Ir", 12.12, 0.11, -0.06], ["Ir", 12.14, -0.03, 2.79], ["Ir", 14.91, -15.15, -3.0], ["Ir", 16.5, -13.7, -1.45], ["Ir", 14.98, -12.09, -2.98], ["Ir", 14.99, -12.05, 0.0], ["Ir", 15.05, -12.13, 2.97], ["Ir", 15.05, -9.24, -5.94], ["Ir", 15.03, -9.08, -2.99], ["Ir", 15.04, -9.08, -0.01], ["Ir", 15.05, -9.1, 2.98], ["Ir", 15.05, -9.07, 5.97], ["Ir", 15.05, -6.05, -3.12], ["Ir", 15.07, -6.06, -0.02], ["Ir", 15.11, -6.07, 2.98], ["Ir", 15.03, -6.07, 5.97], ["Ir", 14.91, -3.23, -5.96], ["Ir", 15.02, -3.02, -3.0], ["Ir", 15.05, -3.03, -0.04], ["Ir", 15.01, -2.94, 2.97], ["Ir", 15.07, -0.01, 0.05]]}, "notes_on_the_results": {"doubts": ["In r²SCAN, PBEsol and LDA the cells differ so much that the value is over 15% unsure.", "A cell changed its shape by 4%, which a film's surroundings might not allow."]}, "run_times": ["relaxations with the learned potential PET-MAD, and not DFT, 4 runs (212 atoms): 33 to 56 s each on 4 vCPUs (AMD EPYC).", "PBEsol relaxation, in VASP, 6 runs (212 atoms): 726 to 6,353 s each on 32 vCPUs (AMD EPYC, Intel Xeon).", "r²SCAN single point with optical matrix elements, in VASP, 6 runs (212 atoms): 1,702 to 4,560 s each on 32 vCPUs (AMD EPYC, Intel Xeon).", "PBEsol single point with optical matrix elements, in VASP, 6 runs (212 atoms): 1,143 to 2,488 s each on 32 vCPUs (AMD EPYC, Intel Xeon).", "LDA single point with optical matrix elements, in VASP, 6 runs (212 atoms): 776 to 2,497 s each on 32 vCPUs (AMD EPYC, Intel Xeon)."]}